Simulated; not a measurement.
{"formula": "Fe6B2P", "space_group": "Immm", "property": "magnetocrystalline anisotropy and orbital moments", "method": {"name": "r²SCAN with spin–orbit coupling, in the projected form, by second variation, summed by tetrahedra, without the spins' canting", "program": "dft", "known_error": "On 20 ferromagnetic metals in our tests, given their measured structures and orders, it had the measured easy direction for 16 and the anisotropy constant within a factor of two for 10, but another order can reverse its sign. r²SCAN has no unique form for spins that can tilt. On 60 random magnets with small cells, in the DFT code but with smearing, older PAW data and coarser k-meshes, the spin–orbit part in its multicollinear form, which we trust less, differed from the projected form's by a median of 21%, and had the other sign for 6."}, "notes": ["The anisotropy field is 2K/M, the magnetic hardness is √(K/μ₀M²), and the bound on the energy product is for a coercivity as large as that field.", "The anisotropy is for 0 K, and includes the dipolar energy. We haven't tested the orbital moments against measurements.", "An element's sites are numbered as they come in the structure.", "The remaining notes are on the crystal's structure and ground state.", "r²SCAN puts the magnetic metals Cr, Fe and Co too low in energy beside many of their compounds, so one that has been made can seem unstable, most of all where that element is among its competing phases.", "r²SCAN can give a metal moments that are too large, or that the real one lacks, and can choose the wrong order."], "structure": {"cell": {"a": 6.619, "b": 6.907, "c": 7.773}, "sites": [["Fe", "8l", 0, 0.2908, 0.2449], ["Fe", "8m", 0.2007, 0, 0.1748], ["Fe", "8n", 0.2868, 0.3081, 0], ["B", "4g", 0, 0.1364, 0], ["B", "4i", 0, 0, 0.3821], ["P", "2b", 0, 0.5, 0.5], ["P", "2d", 0.5, 0, 0.5]], "relaxed_in": "r²SCAN", "starting_structure": "a calculated one from the Alexandria database"}, "values": {"anisotropy_constant_MJ_per_m3": 0.053, "anisotropy_energy_meV_per_magnetic_atom": 0.0049, "easy_axis": "c", "hard_axis": "b", "direction_is_clear_of_the_k_point_error": true, "anisotropy_field_T": 0.075, "magnetic_hardness_parameter": 0.15, "bound_on_the_energy_product_kJ_per_m3": 101, "spin_magnetisation_T": 1.77, "orbital_moments_μB": {"spins along c": {"Fe1": 0.052, "Fe2": 0.052, "Fe3": 0.047, "B1": -0.001, "B2": -0.002, "P1": -0.002, "P2": -0.003}, "spins along a": {"Fe1": 0.053, "Fe2": 0.051, "Fe3": 0.052, "B1": -0.002, "B2": -0.002, "P1": -0.003, "P2": -0.004}}}, "ground_state": {"method": "r²SCAN", "program": "dft", "energy_above_hull_meV_per_atom": 104, "magnetic_order": "ferromagnetic"}, "notes_on_the_results": {"notes": ["Spin–orbit coupling is added to the collinear state by second variation. In r²SCAN the spin moments within atomic spheres are Fe1 2.52, Fe2 2.25, Fe3 2.24, B1 −0.14, B2 −0.13, P2 −0.12 μB.", "The easiest direction is c. Spins along a cost 0.0049 meV per magnetic atom more, and along b, the hardest, 0.0536. The barrier between the first two is K = 0.053 MJ/m³, to within about 0.022 from the k-points and how they are summed.", "In meV per magnetic atom, the energy along a less that along c is made of +0.0146 from spin–orbit coupling in second variation with smearing, −0.0038 from removing the smearing and −0.0059 from the dipolar fields between the atoms (without a sample's shape). Half the change in each element's spin–orbit energy is Fe +0.0147, B +0.0000, P −0.0004. That splits what two elements cause together equally between them, and would add up to the first part if second order were exact.", "Orbital moments are means over a site's atoms, projected on orthogonalised (Löwdin) atomic orbitals, in second variation, and positive where parallel to the atom's spin.", "The dipolar part is summed over the spin density of the run without spin–orbit coupling. It leaves out each atom's field on itself, taking an atom to be all the points that lie nearest to it. With touching spheres as the atoms, it would be −0.0057 meV per magnetic atom, in place of −0.0059.", "In its projected form, r²SCAN sees the spin density only along the direction that is being tested, so a tilt of the spins away from that direction has no exchange field. Symmetry lets the spins cant when they lie along some of these directions. The projected form leaves out the energy of that canting, which can exceed the whole anisotropy, and reverse its sign.", "The finest k-mesh has 1,728 points. The directions' energies are summed on it by tetrahedra, which have no smearing but converge more slowly with the k-mesh. The density, the spin and orbital moments and the elements' shares have a Gaussian smearing of 0.1 eV. The PAW data and the cutoff, of 561 eV, are the defaults of the DFT code."]}, "run_times": {"this_property": ["r²SCAN single point (18 atoms, 6×6×6 k-mesh, spin-polarised): 27 s on 8 vCPUs (Intel Xeon).", "NumPy and SciPy, dipolar sum over the spin density: 8 s on 8 vCPUs (Intel Xeon).", "r²SCAN single point with force-theorem magnetic anisotropy, continued from the converged state (18 atoms, 6×6×6 k-mesh, 12×12×12 k-mesh for the non-self-consistent bands, spin-polarised): 4.7 min on 8 vCPUs (Intel Xeon).", "Together these used 42 vCPU-minutes."]}}